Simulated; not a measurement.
{"formula": "C30H28N2NiS4", "space_group": "P-1", "property": "orbital make-up of the electronic states", "method": {"name": "r²SCAN+rVV10, with Löwdin's projections of the states", "program": "our DFT code", "known_error": "In our tests on 61 crystals, our DFT code and VASP agreed within 0.05 eV on a centre and 1 point on a share nine times in ten, but another choice of orbitals often changes a share by 10 to 60% of itself, and typically moves a centre by 0.1 eV, or by 0.3 for an early metal's d and 0.7 for a metal's p."}, "notes": ["Our DFT code projects the states on free atoms' orbitals, made orthogonal by Löwdin's method, and our own script averages over energy, so counts and shares are approximate.", "A shell's centre is the mean energy of the middle 80% of its filled states, over all its element's atoms, and its marks are the means around their 10% and 90% points. Its count includes its share of the bonds, so a formally empty shell has one too.", "Energies are from the valence-band top, and states are counted down to −12 eV. A shell may have gaps between its marks, so its centre is a mean and needn't be a level. Weight in a distant band can pull a mark far out, and the centre too.", "The shares of the highest filled and the lowest empty state are means over any states that are degenerate with them. Those within 0.3 eV can differ, since a flatter band nearby can outweigh that state.", "The rest of the states lies in shells that aren't named, such as most elements' outer s, or in no orbital, as between the atoms. Most metals' empty p shells aren't projected on, so their neighbours' counts and shares take in part of that weight."], "caution": "Some of these results are doubtful; see the notes after them.", "values": {"filled_shells": {"N 2p": {"electrons_per_atom": 2.9, "centre_eV": -6.22, "lower_mark_eV": -10.3, "upper_mark_eV": -1.9}, "H 1s": {"electrons_per_atom": 0.7, "centre_eV": -6.54, "lower_mark_eV": -10.3, "upper_mark_eV": -4.0}, "Ni 3d": {"electrons_per_atom": 8.8, "centre_eV": -1.01, "lower_mark_eV": -3.3, "upper_mark_eV": 0.0}, "C 2p": {"electrons_per_atom": 2.8, "centre_eV": -5.65, "lower_mark_eV": -10.1, "upper_mark_eV": -2.0}, "S 3p": {"electrons_per_atom": 4.3, "centre_eV": -3.22, "lower_mark_eV": -6.6, "upper_mark_eV": -1.2}}, "shares_within_0.3_eV_of_the_valence_band_top_percent": {"Ni 3d": 76, "S 3p": 15, "C 2p": 3, "N 2p": 3, "the rest": 3}, "shares_within_0.3_eV_of_the_conduction_band_bottom_percent": {"S 3p": 42, "Ni 3d": 37, "C 2p": 10, "N 2p": 2, "H 1s": 2, "the rest": 7}, "shares_of_the_highest_filled_state_percent": {"Ni 3d": 70, "S 3p": 28, "C 2p": 1, "the rest": 1}, "shares_of_the_lowest_empty_state_percent": {"S 3p": 46, "Ni 3d": 42, "C 2p": 5, "H 1s": 1, "the rest": 6}}, "structure": {"cell": {"a": 6.312, "b": 10.319, "c": 10.895, "alpha": 75.21, "beta": 83.5, "gamma": 72.55}, "sites": [["N", "2i", 0.4144, 0.125, 0.1665], ["H", "2i", 0.0519, 0.0917, 0.398], ["H", "2i", 0.0388, 0.3901, 0.6123], ["H", "2i", 0.1471, 0.7569, 0.4568], ["H", "2i", 0.1368, 0.6423, 0.1824], ["H", "2i", 0.1682, 0.4282, 0.1101], ["H", "2i", 0.1332, 0.7089, 0.8287], ["H", "2i", 0.1644, 0.4962, 0.7535], ["H", "2i", 0.2841, 0.8439, 0.9125], ["H", "2i", 0.3438, 0.9578, 0.699], ["H", "2i", 0.3669, 0.779, 0.5948], ["H", "2i", 0.4322, 0.3777, 0.5441], ["H", "2i", 0.4684, 0.6806, 0.2507], ["H", "2i", 0.4444, 0.9579, 0.3241], ["H", "2i", 0.4842, 0.2476, -0.0067], ["Ni", "1a", 0, 0, 0], ["C", "2i", 0.0232, 0.2397, 0.5114], ["C", "2i", 0.1353, 0.1539, 0.4307], ["C", "2i", 0.1289, 0.3208, 0.5521], ["C", "2i", 0.2746, 0.0853, 0.1124], ["C", "2i", 0.2957, 0.5637, 0.1832], ["C", "2i", 0.3136, 0.4443, 0.1416], ["C", "2i", 0.2934, 0.6319, 0.825], ["C", "2i", 0.3112, 0.5127, 0.7827], ["C", "2i", 0.3556, 0.1475, 0.391], ["C", "2i", 0.3491, 0.3138, 0.5139], ["C", "2i", 0.4831, 0.5852, 0.2215], ["C", "2i", 0.4619, 0.226, 0.4354], ["C", "2i", 0.4768, 0.0598, 0.2992], ["C", "2i", 0.4593, 0.7822, 0.9099], ["C", "2i", 0.5192, 0.3455, 0.1378], ["S", "2i", 0.137, 0.9636, 0.1862], ["S", "2i", 0.2018, 0.1465, 0.9563]], "relaxed_in": "r²SCAN+rVV10", "starting_structure": "a measured one from the Crystallography Open Database"}, "ground_state": {"method": "r²SCAN+rVV10", "program": "our DFT code", "energy_above_hull_meV_per_atom": 166, "magnetic_order": "none"}, "notes_on_the_results": {"notes": ["What a shell has below the lowest energy that is counted, as in the 2s bands of N, O and F, is left out, so its count can be short. That limit may run through a band here, so the marks and centres of N 2p, H 1s and C 2p may depend on it.", "The remaining notes are on the crystal's structure and ground state.", "Its volume ends 8% smaller than in the measured structure from which it began. The calculation leaves out thermal and zero-point expansion.", "In our tests on crystals of molecules, so narrow a gap in r²SCAN+rVV10 was typically 40 to 50% narrower than HSE06's."]}, "run_times": {"this_property": ["Our DFT code, r²SCAN+rVV10 single point with density of states (65 atoms, 36 k-points, 324-point k-mesh for the density of states): 2.2 min on 16 vCPUs (AMD EPYC)."]}}